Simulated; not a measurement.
{"formula": "BiCu6O8Br", "space_group": "Fm-3m", "property": "band gap", "method": {"name": "HSE06, without phonons or spin–orbit coupling", "program": "dft", "known_error": "In our tests on nine magnetic oxides of copper, HSE06's gap was always wider than the measured one, by 1.4 eV on average."}, "notes": ["Whether the gap is direct is judged in the zone of the magnetic cell, which is twice as large as the crystal's primitive cell and folds its bands.", "Spin–orbit coupling, which is left out, may narrow or close this gap.", "In our tests on 266 insulators with bismuth, it took 0.45 eV off the gap in the median, and up to 1.7.", "HSE06 with spin–orbit coupling isn't set up here for magnets.", "The remaining notes are on the crystal's structure and ground state.", "Without a U, r²SCAN can turn an insulating oxide or halide with moments into a metal.", "r²SCAN can give a metal moments that are too large, or that the real one lacks, and can choose the wrong order."], "caution": "The crystal's structure or ground state is in some doubt; see the notes after the results.", "structure": {"cell": {"a": 9.241}, "sites": [["Bi", "4a", 0, 0, 0], ["Cu", "24d", 0, 0.25, 0.25], ["Br", "4b", 0.5, 0.5, 0.5], ["O", "32f", 0.1417, 0.1417, 0.1417]], "relaxed_in": "r²SCAN", "starting_structure": "a calculated one, made by putting other elements into a structure from the Materials Project or the Crystallography Open Database and relaxing it with the learned potential PET-OMat"}, "values": {"band_gap_eV": 1.04, "gap_type": "direct", "least_direct_gap_eV": 1.04, "band_gap_with_spin_orbit_eV": null, "sizes_of_the_largest_moments_within_atomic_spheres_μB": {"Cu": 0.71}}, "ground_state": {"method": "r²SCAN", "program": "dft", "energy_above_hull_meV_per_atom": 0, "band_gap_eV": 0.0, "band_gap_with_spin_orbit_eV": 0.0, "magnetic_order": "antiferromagnetic"}, "notes_on_the_results": {"notes": ["The structure was relaxed as a metal's, since r²SCAN leaves it no gap.", "The remaining notes are on the crystal's structure and ground state.", "In its magnetic order, a distortion shifts atoms by up to 0.06 Å, which is averaged out in the structure that is given."]}, "run_times": {"this_property": ["HSE06 single point with band energies, 2 runs (32 atoms, 32 k-points, spin-polarised): 1.8 min (bands at 1 k-point) and 2.4 min (bands at 3 k-points) on 32 vCPUs (Intel Xeon)."]}}